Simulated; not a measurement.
{"formula": "Na2S5", "space_group": "Pnma", "property": "Bader charges", "method": {"name": "r²SCAN, with Bader's analysis of the density", "program": "our DFT code", "known_error": "In our tests on over 100 crystals, our DFT code's and VASP's mean charges of an element differed by 0.01 e in the median, and by about 0.3 e at most, in perchlorates, where our DFT code's match a calculation with all the electrons."}, "notes": ["Sites are numbered by element in the order of the structure's list, and are given only where an element's atoms differ by 0.05 e or more.", "A Bader charge is not an oxidation state: in a salt it's usually smaller, and in an alloy it also counts how the atoms share the space.", "Our own script averages the atoms' charges, and gives any maximum of the density on a bond between two like atoms of a non-metal or metalloid to those atoms.", "The remaining notes are on the crystal's structure and ground state.", "The gap in r²SCAN is typically 20 to 30% too narrow, by our tests."], "values": {"mean_charges_e": {"Na": 0.87, "S": -0.35}, "charges_of_unlike_sites_e": {"S1": -0.12, "S2": -0.15, "S3": -0.66}, "mean_basin_volumes_Å3": {"Na": 9.6, "S": 28.6}}, "structure": {"cell": {"a": 7.689, "b": 14.558, "c": 5.806}, "sites": [["Na", "4a", 0, 0, 0], ["Na", "4c", 0.0542, 0.25, 0.2085], ["S", "4c", 0.3591, 0.25, 0.7252], ["S", "8d", 0.0424, 0.6342, 0.3877], ["S", "8d", 0.2031, 0.6027, 0.6617]], "relaxed_in": "r²SCAN", "starting_structure": "a measured one from the Crystallography Open Database"}, "ground_state": {"method": "r²SCAN", "program": "our DFT code", "energy_above_hull_meV_per_atom": 0, "magnetic_order": "none"}, "run_times": {"this_property": ["Our DFT code, r²SCAN single point with Bader charges (28 atoms, 60 k-points): 11 s on 16 vCPUs (AMD EPYC)."]}}